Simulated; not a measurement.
{"material": "P6₃/mcm Zr₅Ge₃(10-10) on Fd-3m LaPt₂(110)", "family": "joints between two conductors", "design": {"substrate": "LaPt2", "film": "Zr5Ge3", "fit": 1}, "method": "One abrupt interface between two stoichiometric slabs in vacuum, at 0 K, with the film strained to the substrate. Indices are on the axes of each space group's standard setting. Each crystal was relaxed beforehand in r²SCAN+rVV10 in VASP. The learned potential PET-MAD ranked its faces and endings, and with D3 chose the arrangement, and but for magnetic metals and some other magnets set the film's thinning and inner displacements and each slab's far face, which DFT holds as they are. r²SCAN+rVV10 in our DFT code (PAW, 480 eV, dipole correction) relaxed up to 6 Å on each side of the interface, and the same atoms of each slab alone, for up to three pairs of endings. The values are those of the pair with the highest work of separation less the cost of its two cuts, which is the potential's less what the bare slabs gain in DFT.", "check_against_measurements": {"summary": "The works were compared with published values for 30 pairs. The 6 pairs of solid elements, whose values rest on estimated surface energies, were 0.27 J/m² off (root mean square), but the 24 of a metal on a carbide, nitride or boride, mostly measured as liquid drops and then raised by 28% (the median by which the solid metals' calculated surface energies exceed their liquids' measured surface tensions), were 1.3 J/m² too high on average, and their differences hardly beat predicting none (1.15 against 1.26 J/m²). The work functions of 41 faces, nearly all of elements, were 0.31 eV off, and 0.11 eV too low on average. Works between other compounds, and the distance, are unchecked. About a fifth of the library was added after this comparison: most of its magnets, ordered alloys and semimetals, every crystal of over 24 atoms, and those with Pr, Nd or a noble gas.", "properties": {"work of separation": {"bar": "missed, with an error in a change of 1.18 J/m², against a bar of 0.45 and 1.44 for predicting no change", "least_change_taken_as_resolved": "1.45 J/m²"}, "contact potential": {"bar": "missed, with an error in a change of 0.41 eV, against a bar of 0.30 and 0.82 for predicting no change", "least_change_taken_as_resolved": "0.45 eV"}}}, "warnings": ["Nothing tests how far the two crystals would react in time, or whether this interface could be grown. Other faces, endings or oxygen contents can give very different values."], "caution": "Some of these results are doubtful; see the notes after them.", "substrate": {"formula": "LaPt2", "space_group": "Fd-3m", "lattice_lengths_A": [7.801, 7.801, 7.801], "face": "(110)", "cells_in_the_ending": 1, "outer_planes_before_relaxing": "Pt₂, La₂Pt₂ at 1.4 Å, Pt₂ at 2.8 Å", "on_the_relaxed_bare_face": "each element's outermost atom lies at a depth of 0.0 Å for La and 0.3 Å for Pt", "bare_work_function_eV": 3.39}, "film": {"formula": "Zr5Ge3", "space_group": "P6_3/mcm", "lattice_lengths_A": [8.062, 8.062, 5.594], "face": "(10-10)", "cells_in_the_ending": 1, "outer_planes_before_relaxing": "Zr₂, Zr₂ at 0.6 Å, Ge₂ at 0.9 Å, Ge₂ at 2.5 Å", "on_the_relaxed_bare_face": "each element's outermost atom lies at a depth of 0.0 Å for Zr and 0.7 Å for Ge", "note": "The lattice lengths are the unstrained crystal's, and the bare levels the strained film's.", "bare_work_function_eV": 3.86}, "fit": "1 cell of Zr₅Ge₃(10-10) on 1 of LaPt₂(110), with [0001] along [1-10], in 43.0 Å² and 62 atoms; the film is strained by −1.4% and −3.2% in the plane and +1.7% along its normal", "values": {"work_of_separation_J_per_m2": 4.04, "shortest_distance_across_A": 2.48, "contact_potential_eV": 0.47}, "standard_errors": {}, "definitions": {"work_of_separation_J_per_m2": "The energy to part the interface into two relaxed slabs, with the film still strained.", "shortest_distance_across_A": "The shortest distance between an atom of the substrate and one of the film.", "contact_potential_eV": "The film's work function less the substrate's, on the bare faces that join."}, "search": ["the learned potential PET-MAD, with D3's dispersion, relaxed 72 placings of 9 pairs of endings, and has a work of separation of 4.08 J/m² for this one", "LaPt₂ ends, before relaxing and in one cell of its face, in Pt₂, La₂Pt₂ at 1.4 Å, Pt₂ at 2.8 Å", "Zr₅Ge₃ ends, before relaxing and in one cell of its face, in Zr₂, Zr₂ at 0.6 Å, Ge₂ at 0.9 Å, Ge₂ at 2.5 Å"], "other_endings": ["in the same DFT with LaPt₂ ending in Pt, La₂Pt₂ at 1.4 Å, Pt₂ at 2.8 Å (the cut goes through a plane of Pt₂, and leaves it partly filled, with Pt), which ranks 0.65 J/m² behind: contact potential +0.11 eV and work of separation 3.33 J/m², with a bare work function of 3.75 eV for LaPt₂ and Zr–Pt nearest across (its joined cell's furthest atom, of Pt, moved 0.57 Å)", "in the same DFT with Zr₅Ge₃ ending in Ge₂, Zr₂ at 0.4 Å, Zr₂ at 0.9 Å, Zr₂Ge₂ at 2.7 Å, which ranks 0.72 J/m² behind: contact potential +1.00 eV and work of separation 3.17 J/m², with a bare work function of 4.38 eV for Zr₅Ge₃ and Ge–Pt nearest across (its joined cell's furthest atom, of Zr, moved 0.29 Å; less sure, for a rearranged bare slab)"], "bonding": "shortest distance across 2.48 Å (Ge–Pt, the film's atom first); contacts within 1.17 times their covalent radii and 0.7 Å of both atoms' shortest: Ge–Pt 4.6 per nm² at 2.48 Å, Zr–Pt 18.6 per nm² at 2.90–2.95 Å, Zr–La 4.6 per nm² at 3.32 Å", "structure": {"cell_A": [[5.516, 0.0, 0.0], [0.0, 7.801, 0.0], [0.0, 0.0, 40.32]], "symbols": "La La Pt Pt Pt Pt La La Pt Pt Pt Pt La La Pt Pt Pt Pt La La Pt Pt Pt Pt La La Pt Pt Pt Pt Zr Zr Ge Ge Zr Zr Zr Zr Ge Ge Ge Ge Zr Zr Zr Zr Zr Zr Ge Ge Zr Zr Zr Zr Ge Ge Ge Ge Zr Zr Zr Zr", "substrate_atoms": 30, "positions_from_the_learned_potential_A": [[0.0, 2.16, 7.09], [2.75, 7.6, 7.11], [4.14, 4.87, 7.61], [1.38, 4.88, 7.61], [2.76, 2.64, 8.26], [5.52, 7.11, 8.26], [2.76, 5.9, 10.05], [0.01, 3.84, 10.06], [1.39, 0.97, 9.91], [4.14, 0.98, 9.91], [0.0, 6.85, 11.32], [2.76, 2.9, 11.33], [0.0, 1.95, 12.71], [2.76, 0.0, 12.71], [4.14, 4.88, 12.71], [1.38, 4.88, 12.71], [2.76, 2.93, 14.09], [0.0, 6.83, 14.09], [2.75, 5.83, 15.46], [5.51, 3.92, 15.45], [1.38, 0.98, 15.44], [4.13, 0.98, 15.44], [5.51, 6.77, 16.82], [2.76, 2.98, 16.83], [5.51, 1.97, 18.13], [2.76, 0.0, 18.12], [4.14, 4.88, 18.37], [1.38, 4.88, 18.36], [2.75, 2.77, 19.58], [0.0, 7.0, 19.57], [2.76, 2.85, 33.16], [0.0, 6.92, 33.16], [2.76, 0.08, 33.23], [0.01, 1.89, 33.22], [2.77, 5.87, 31.46], [0.01, 3.9, 31.46], [4.14, 0.98, 30.88], [1.39, 0.98, 30.87], [0.01, 6.39, 30.49], [2.77, 3.38, 30.49], [2.77, 7.27, 28.91], [0.01, 2.49, 28.9], [4.14, 4.88, 28.49], [1.39, 4.88, 28.49], [0.01, 7.78, 27.97], [2.76, 1.99, 27.97], [2.77, 6.88, 26.15], [0.01, 2.88, 26.15], [2.76, 4.02, 26.15], [0.01, 5.74, 26.15], [2.76, 1.96, 24.37], [0.01, 0.01, 24.37], [4.14, 4.88, 23.82], [1.39, 4.88, 23.82], [0.01, 2.49, 23.36], [2.77, 7.27, 23.36], [2.77, 3.37, 21.98], [0.01, 6.39, 21.98], [4.14, 0.98, 21.36], [1.39, 0.98, 21.36], [0.01, 3.98, 20.8], [2.76, 5.79, 20.79]], "relaxed_positions_A": [[0.0, 2.16, 7.09], [2.75, 7.6, 7.11], [4.14, 4.87, 7.61], [1.38, 4.88, 7.61], [2.76, 2.64, 8.26], [5.52, 7.11, 8.26], [2.76, 5.9, 10.05], [0.01, 3.84, 10.06], [1.39, 0.97, 9.91], [4.14, 0.98, 9.91], [0.0, 6.85, 11.32], [2.76, 2.9, 11.33], [0.0, 1.95, 12.71], [2.76, 0.0, 12.71], [4.14, 4.88, 12.71], [1.38, 4.88, 12.71], [2.76, 2.93, 14.09], [0.0, 6.83, 14.09], [2.76, 5.84, 15.45], [5.52, 3.92, 15.45], [1.38, 0.98, 15.43], [4.14, 0.98, 15.43], [5.52, 6.8, 16.83], [2.76, 2.96, 16.83], [5.52, 1.98, 18.13], [2.76, -0.02, 18.13], [4.14, 4.88, 18.33], [1.38, 4.88, 18.33], [2.76, 2.82, 19.58], [0.0, 6.94, 19.58], [2.76, 2.85, 33.15], [-0.0, 6.92, 33.15], [2.76, 0.07, 33.22], [0.01, 1.89, 33.22], [2.76, 5.87, 31.45], [0.0, 3.89, 31.45], [4.14, 0.98, 30.87], [1.38, 0.98, 30.87], [0.01, 6.39, 30.48], [2.76, 3.37, 30.48], [2.76, 7.27, 28.9], [0.0, 2.49, 28.9], [4.14, 4.88, 28.48], [1.38, 4.88, 28.48], [0.01, 7.78, 27.96], [2.76, 1.98, 27.96], [2.76, 6.88, 26.14], [0.0, 2.88, 26.14], [2.76, 4.02, 26.14], [0.0, 5.74, 26.14], [2.76, 1.94, 24.38], [0.0, 0.02, 24.38], [4.14, 4.88, 23.82], [1.38, 4.88, 23.82], [0.0, 2.5, 23.35], [2.76, 7.26, 23.35], [2.76, 3.37, 21.99], [0.0, 6.39, 21.99], [4.14, 0.98, 21.35], [1.38, 0.98, 21.35], [0.0, 3.98, 20.78], [2.76, 5.78, 20.78]], "largest_force_eV_per_A": 0.025}, "notes_on_the_results": {"warnings": ["Alone, the slab of LaPt₂ has rearranged, moving an atom of La by 1.7 Å. Its bare levels are that slab's, and the work is measured against it."]}, "run_times": ["structure search with the learned potential PET-MAD and D3 (62 atoms): 221 s on 16 vCPUs (AMD EPYC).", "r²SCAN+rVV10 relaxation of a slab in our DFT code, 7 runs (30 to 62 atoms): 35 to 207 s each on 16 vCPUs (AMD EPYC, Intel Xeon).", "r²SCAN+rVV10 single point of a slab in our DFT code, 6 runs (30 to 62 atoms): 28 to 167 s each on 16 vCPUs (AMD EPYC, Intel Xeon).", "r²SCAN+rVV10 single point of a slab in our DFT code (30 atoms): 111 s on 16 vCPUs (AMD EPYC)."]}